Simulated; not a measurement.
{"formula": "Cs2Al2As2O7", "space_group": "Imm2", "property": "surface energy and band edges", "of": {"face": "(0 1 0)", "terminations": ["half a plane of Cs2O, with AlO at 1.62 Å beneath it as cut", "half a plane of Cs2O, with AlO at 1.62 Å beneath it as cut"]}, "method": {"name": "r²SCAN on a slab, with HSE06 for the band edges that are marked so", "program": "dft", "known_error": "In our tests on ten faces, ionisation energies were on average 0.4 eV off in HSE06 and 0.8 in r²SCAN, and up to 1.1 and 1.7 too low (MgO), and seven faces' affinities 0.3 and 0.4 eV off on average, and up to 0.9 and 1.2; the surface energy is untested."}, "notes": ["The cut parts groups that share a corner in the crystal, and leaves the bridging O on only one of them. Such a face may bond again in a way that wasn't found, and lie much lower.", "The band edges are the crystal's own, and leave out the face's states in the gap, which either side may hold.", "The cut leaves half of one plane on each side, and a face that ends in a whole plane can have very different values.", "The cut breaks 16.4 Cs–O (3.14 to 3.94 Å), 6.1 Cs–As (3.86 to 3.96 Å) and 2.0 Al–O (1.72 Å) bonds per nm², for the two new faces together.", "The slab's two sides end in the same planes, but their atoms may lie differently, so its energy and stress are their means, and any pair of numbers has one for each.", "The slab is bare and stoichiometric. A learned potential (PET-OMat) chose its cut and starting positions, from which r²SCAN relaxed it, with its middle held. A reconstruction may have been missed.", "The remaining notes are on the crystal's structure and ground state.", "The gap in r²SCAN is typically 20 to 30% too narrow, by our tests."], "caution": "Some of these results are doubtful; see the notes after them.", "values": {"mean_surface_energy_J_per_m2": 0.79, "ionisation_energy_eV": [4.86, 4.87], "electron_affinity_eV": [0.8, 0.81], "ionisation_energy_hse06_eV": [5.39, 5.4], "electron_affinity_hse06_eV": [0.54, 0.55], "filled_surface_states_above_valence_top_eV": 1.17, "empty_surface_states_below_conduction_bottom_eV": 0.56, "mean_tensile_surface_stress_averaged_over_directions_N_per_m": 0.0, "outer_atoms_move_out_from_slab_middle_A": [{"O": -0.11, "Cs": {"least": -0.19, "greatest": 0.04}}, {"O": -0.11, "Cs": {"least": -0.19, "greatest": 0.04}}]}, "structure": {"cell": {"a": 5.485, "b": 10.058, "c": 8.894}, "sites": [["Cs", "2a", 0, 0, 0], ["Cs", "2b", 0, 0.5, 0.1463], ["Al", "4d", 0, 0.162, 0.406], ["As", "4d", 0, 0.2984, 0.7269], ["O", "2a", 0, 0, 0.3429], ["O", "4d", 0, 0.1608, 0.6049], ["O", "8e", 0.2433, 0.2464, 0.8437]], "relaxed_in": "r²SCAN", "starting_structure": "a calculated one from the Materials Project", "slab": {"atoms": 104, "thickness_A": 20.1, "surface_cell": {"a": 5.48, "b": 17.79, "gamma": 90.0}}}, "ground_state": {"method": "r²SCAN", "program": "dft", "energy_above_hull_meV_per_atom": 0, "magnetic_order": "none"}, "notes_on_the_results": {"notes": ["The lowest of the face's empty states lies only 1.35 eV under the lower of the two vacuum levels. If it's on that side, it may reach well outside the face.", "Another cut of this face gives 0.83 J/m², as the mean of its two sides.", "Another cut of this face gives 0.81 J/m²."]}, "run_times": {"this_property": ["The learned potential PET-OMat, first guess at the structure, which DFT may not use (13 atoms): 15 s on 4 vCPUs (AMD EPYC).", "The learned potential PET-OMat, screening and relaxations of candidate slabs, 3 runs (at most 128 atoms): from 2.8 min (1 face) to 19 min (12 faces) on 16 vCPUs (AMD EPYC), summing to 27 min.", "r²SCAN single point, 35 runs: from 13 s (52 atoms, 6 k-points, cell with vacuum) to 9.1 min (130 atoms, 32 k-points, cell with vacuum) on 16 vCPUs (AMD EPYC), summing to 53 min.", "r²SCAN single point, 8 runs: from 10 s (13 atoms, 4×4×4 k-mesh) to 34 s (26 atoms, 40 k-points) on 4 vCPUs (AMD EPYC), summing to 3.3 min.", "r²SCAN relaxation in a fixed cell, 14 runs (cell with vacuum): from 26 s (52 atoms, 6 k-points, 5 steps) to 4.6 min (78 atoms, 20 k-points, 9 steps) on 16 vCPUs (AMD EPYC), summing to 24 min.", "r²SCAN single point with band energies, 6 runs (cell with vacuum): from 55 s (52 atoms, 12 k-points, bands at 22 k-points) to 5.3 min (78 atoms, 48 k-points, bands at 17 k-points) on 16 vCPUs (AMD EPYC), summing to 20 min.", "r²SCAN single point with band energies (13 atoms, 32 k-points, bands at 1 k-point): 10 s on 4 vCPUs (AMD EPYC).", "HSE06 single point with band energies (13 atoms, 32 k-points, bands at 2 k-points): 51 s on 16 vCPUs (Intel Xeon).", "HSE06 single point, 6 runs (cell with vacuum): from 65 s (39 atoms, 6 k-points) to 2.8 min (78 atoms, 4 k-points) on 16 vCPUs (AMD EPYC), summing to 13 min.", "Together these used 37 vCPU-hours.", "These runs were for 9 cuts of its faces together."]}}